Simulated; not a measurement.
{"formula": "CoNi3Si4", "space_group": "P2_1/m", "property": "surface energy and work function", "of": {"face": "(0 1 2)", "termination": "4 Si, with CoNi3 at 0.76 Å beneath it as cut"}, "method": {"name": "r²SCAN on a slab", "program": "dft", "known_error": "In our r²SCAN tests, work functions were 0.2 eV too low on average and up to 0.7 (37 faces of 16 crystals), and five elements' mean surface energies within 21% of measurement; compounds' are untested."}, "notes": ["The slab has no spin, so any moment that Co or Ni would take up at the face is left out.", "The surface stress is rough: in our test on one face of a metal, it went from 0.8 to 1.9 N/m with the mesh and the thickness.", "The cut breaks 18.0 Ni–Si (2.29 to 2.41 Å), 6.0 Co–Si (2.28 to 2.33 Å), 6.0 Si–Si (2.55 to 2.66 Å), 3.0 Co–Ni (2.71 Å) and 3.0 Ni–Ni (2.69 to 2.72 Å) bonds per nm², for the two new faces together.", "The slab is bare and stoichiometric. A learned potential (PET-OMat) chose its cut and starting positions, from which r²SCAN relaxed it. A reconstruction may have been missed, and no other thickness was tried.", "The remaining notes are on the crystal's structure and ground state.", "r²SCAN puts the magnetic metals Cr, Fe and Co too low in energy beside many of their compounds, so one that has been made can seem unstable, most of all where that element is among its competing phases."], "values": {"surface_energy_J_per_m2": 1.83, "work_function_eV": 4.64, "tensile_surface_stress_averaged_over_directions_N_per_m": -0.9, "outer_atoms_move_out_from_slab_middle_A": {"Si": -0.21}}, "structure": {"cell": {"a": 5.123, "b": 3.259, "c": 11.304, "beta": 90.16}, "sites": [["Co", "2e", 0.0051, 0.25, 0.1546], ["Ni", "2e", 0.0079, 0.25, 0.654], ["Ni", "2e", 0.506, 0.25, 0.0947], ["Ni", "2e", 0.507, 0.25, 0.5963], ["Si", "2e", 0.1712, 0.25, 0.9612], ["Si", "2e", 0.1805, 0.25, 0.4609], ["Si", "2e", 0.6812, 0.25, 0.2866], ["Si", "2e", 0.691, 0.25, 0.7926]], "relaxed_in": "r²SCAN", "starting_structure": "an ordered model of a disordered alloy, made by putting other elements into a structure from the Materials Project or the Crystallography Open Database and relaxing it with the learned potential PET-OMat", "slab": {"atoms": 64, "thickness_A": 11.3, "surface_cell": {"a": 5.12, "b": 13.05, "gamma": 90.1}}}, "ground_state": {"method": "r²SCAN", "program": "dft", "energy_above_hull_meV_per_atom": 9, "magnetic_order": "none"}, "run_times": {"this_property": ["The learned potential PET-OMat, first guess at the structure, which DFT may not use (16 atoms): 9 s on 4 vCPUs (Intel Xeon).", "The learned potential PET-OMat, screening and relaxations of candidate slabs, 3 runs (at most 112 atoms): from 51 s (1 face) to 4.9 min (15 faces) on 16 vCPUs (AMD EPYC), summing to 7.2 min.", "r²SCAN relaxation in a fixed cell, 5 runs (cell with vacuum): from 44 s (32 atoms, 48 k-points, 5 steps) to 2.6 min (64 atoms, 24 k-points, 6 steps) on 16 vCPUs, summing to 8.0 min.", "r²SCAN single point, 9 runs: from 30 s (16 atoms, 1,105 k-points) to 3.5 min (64 atoms, 55 k-points, cell with vacuum) on 16 vCPUs (AMD EPYC), summing to 11 min.", "Together these used 7.1 vCPU-hours.", "These runs were for 5 cuts of its faces together."]}}